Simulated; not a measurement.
{"formula": "TbPO4", "space_group": "I4_1/amd", "property": "lattice thermal conductivity", "of": {"temperature_K": 600}, "method": {"name": "the phonons' Boltzmann equation with three-phonon, four-phonon and isotope scattering, and wave-like tunnelling between branches, on forces from r²SCAN", "program": "Our DFT code, phono3py 4.13 and FourPhonon 1.3, with our own scripts for the force constants", "known_error": "In our test of r²SCAN near 300 K on 44 crystals that are bonded in three dimensions, it lay typically 13% above single crystals' measured values and 50% above polycrystals', and one in ten was off by a factor of 2."}, "notes": ["The conductivity is a mean over directions, for the perfect lattice as it is at 0 K, whether or not that survives to this temperature.", "The force constants were fitted to the forces in 76 randomly displaced supercells, with Born charges found by perturbation theory in our DFT code with r²SCAN.", "The strongest bonds set the cubic forces' share, which says little of a loosely held atom.", "The carriers' medians are weighted by the heat that each mode carries, and that of the free path needn't be the product of the other two. These medians follow whichever modes still carry the heat, so more scattering can raise them.", "Branches are counted from the lowest at each wavevector.", "The phonons' mesh has 686 wavevectors, and a listed mode's share of the heat is that of all its equivalent wavevectors together. The modes nearest Γ also stand for the longer waves that the mesh misses, so their shares, and those of the lowest frequencies, depend on the mesh.", "Tunnelling between branches is in the conductivity, and is left out of the shares of the heat and of the medians.", "The grains' walls are taken to scatter every phonon. The values by axis within one grain have the bulk crystal's tunnelling.", "The 4f levels of Tb, which scatter phonons and hold heat in a real crystal, are left out.", "Wavevectors q are in the reciprocal axes of the conventional cell.", "Our tests of these vibrations against measurement had no crystal with a partly filled 4f shell in the core.", "The remaining notes are on the crystal's structure and ground state.", "Tb is calculated as trivalent, with its 4f electrons held in the core, so their moment and levels are left out. Its PAW file is pslibrary's, regenerated with an added f projector that was set by agreement with VASP.", "Tb's filled 4f level can really lie above the anions' bands, and narrow the gap greatly.", "The gap in r²SCAN is usually too narrow, unless a real 4f level lies inside it."], "caution": "The crystal's structure or ground state is in some doubt; see the notes after the results.", "values": {"conductivity_W_per_m_K": 7.6, "conductivity_by_axis_W_per_m_K": {"a": 6.8, "b": 6.8, "c": 9.2}, "isotopically_pure_conductivity_W_per_m_K": 7.6, "conductivity_in_100_nm_grains_W_per_m_K": 5.3, "conductivity_by_axis_within_one_100_nm_grain_W_per_m_K": {"a": 5.0, "b": 5.0, "c": 6.1}, "frequency_below_which_heat_is_carried_in_100_nm_grains_cm-1": {"50%": 82, "90%": 290}, "percent_of_heat_by_the_lowest_three_branches_in_100_nm_grains": 74, "lattice_thermal_diffusivity_mm2_per_s": 2.6, "isochoric_heat_capacity_MJ_per_m3_K": 2.98, "heat_carriers": {"median_free_path_nm": 33, "median_speed_km_per_s": 3.5, "median_lifetime_ps": 9.0, "percent_of_heat_capacity_that_carries_half_the_heat": 1.1}, "frequency_below_which_heat_is_carried_cm-1": {"50%": 72, "90%": 178}, "percent_of_heat_by_frequency_cm-1": {"0 to 100": 74, "100 to 200": 18, "200 to 300": 1, "300 to 400": 2, "400 to 500": 0, "500 to 600": 2, "over 600": 4}, "percent_of_heat_by_branch": {"1": 36, "2": 24, "3": 21, "4": 2, "5": 2, "6": 3, "7 to 36": 12}, "modes_that_carry_the_most_heat": [{"branch": 3, "at": "q = (1/7, 0, 1/7)", "equivalent_wavevectors": 8, "frequency_cm-1": 74, "speed_km_per_s": 7.0, "lifetime_ps": 14, "percent_of_heat": 5.0}, {"branch": 3, "at": "q = (0, 0, 1/7)", "equivalent_wavevectors": 2, "frequency_cm-1": 63, "speed_km_per_s": 7.8, "lifetime_ps": 22, "percent_of_heat": 3.2}, {"branch": 3, "at": "q = (1/7, 1/7, 1/7)", "equivalent_wavevectors": 8, "frequency_cm-1": 81, "speed_km_per_s": 6.6, "lifetime_ps": 11, "percent_of_heat": 3.2}, {"branch": 1, "at": "q = (1/7, 0, 1/7)", "equivalent_wavevectors": 8, "frequency_cm-1": 31, "speed_km_per_s": 3.3, "lifetime_ps": 39, "percent_of_heat": 3.1}, {"branch": 2, "at": "q = (1/7, 0, 0)", "equivalent_wavevectors": 4, "frequency_cm-1": 25, "speed_km_per_s": 3.5, "lifetime_ps": 60, "percent_of_heat": 3.0}, {"branch": 3, "at": "q = (1/7, 0, 0)", "equivalent_wavevectors": 4, "frequency_cm-1": 47, "speed_km_per_s": 6.7, "lifetime_ps": 14, "percent_of_heat": 2.3}, {"branch": 1, "at": "q = (1/7, 0, 0)", "equivalent_wavevectors": 4, "frequency_cm-1": 12, "speed_km_per_s": 1.7, "lifetime_ps": 220, "percent_of_heat": 2.3}, {"branch": 2, "at": "q = (1/7, 0, 1/7)", "equivalent_wavevectors": 8, "frequency_cm-1": 45, "speed_km_per_s": 4.3, "lifetime_ps": 16, "percent_of_heat": 2.2}], "heat_capacity_weighted_anharmonic_linewidth_percent_of_frequency": 2.2, "cubic_forces_at_classical_thermal_displacements_percent_of_harmonic": 18, "four_phonon_percent_of_heat_carrying_phonons_scattering": 10, "tunnelling_percent_of_conductivity": 5}, "structure": {"origin_choice": 2, "cell": {"a": 6.925, "c": 6.044}, "sites": [["Tb", "4a", 0, 0.75, 0.125], ["P", "4b", 0, 0.25, 0.375], ["O", "16h", 0, 0.0757, 0.2164]], "relaxed_in": "r²SCAN", "starting_structure": "a measured one from the Crystallography Open Database"}, "ground_state": {"method": "r²SCAN", "program": "our DFT code", "energy_above_hull_meV_per_atom": 0, "magnetic_order_without_4f_moments": "none"}, "notes_on_the_results": {"notes": ["The conductivity would be 15% higher without four-phonon scattering, and 1% higher in the relaxation-time approximation.", "Our own correction for the longest sound waves, which phono3py's mesh samples poorly, gives 12% of the conductivity.", "Tunnelling isn't calculated again for the mean values without four-phonon scattering, with one isotope of each element and in grains, but is held at 0.36 W/(m K).", "By the fitted force constants, the lowest optical mode at Γ is 117 cm⁻¹, moving the atoms mostly perpendicular to c, with 100% of its kinetic energy on O; and the lowest mode of the waves that double the cell, at the zone-boundary point q = (0, 0, 1), is 56 cm⁻¹, moving the atoms mostly perpendicular to c, with 74% of its kinetic energy on Tb and 17% on O.", "A separate calculation of its harmonic spectrum, by frozen waves, found no imaginary mode at its own wavevectors.", "The remaining notes are on the crystal's structure and ground state.", "Only estimates put some other structures of this formula higher, so one may still be lower. They rest partly on a stored DFT result in VASP's r²SCAN, shifted by a fit to the scale of our DFT code's r²SCAN, and partly on a structure that a learned potential relaxed, and DFT didn't."]}, "run_times": {"this_property": ["Drawing of randomly displaced supercells: 1 s on 4 vCPUs (Intel Xeon).", "Our DFT code, r²SCAN single point, 45 runs: from 6 s (48 atoms, 4 k-points) to 47 s (60 atoms, 2×2×2 k-mesh) on 4 vCPUs, summing to 12 min.", "Our DFT code, r²SCAN single point, 35 runs: from 6 s (48 atoms, 12 k-points) to 24 s (60 atoms, 2×2×2 k-mesh) on 16 vCPUs, summing to 5.9 min.", "Our DFT code, r²SCAN DFPT permittivity and Born charges with their ground state (12 atoms, 4×4×4 k-mesh): 31 s on 4 vCPUs (AMD EPYC 9R05).", "phono3py and FourPhonon, phonon Boltzmann transport with three-phonon scattering and randomly sampled four-phonon processes, after a fit of force constants to given forces (12 atoms, 686 three-phonon q-points): 2.6 min on 16 vCPUs (AMD EPYC).", "Together these used 3.1 vCPU-hours."]}}